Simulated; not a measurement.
{"film": "amorphous Ga–Zn oxide (Ga:Zn = 1:2)", "defect": "one or two trapped holes", "series": "Trapped holes in amorphous Ga–Zn oxide (Ga:Zn = 1:2), from site to site", "method": "Plane-wave PAW DFT in our DFT code, at the one k-point (¼, ¼, ¼) and at the film's own fixed lattice. r²SCAN found the structures, with the middle of a smooth cutoff at 330 eV in the searches and then at 540 eV. HSE06, DD-PBE0 and HISS are single points at those structures, at 510 eV. DD-PBE0 has 1/ε∞ = 0.302 of exact exchange, by the film's calculated ε∞, and HISS is a double range-separated hybrid. An even number of electrons was relaxed without spin, and then tested for a lower magnetic state in r²SCAN, but not in the hybrids. \"HSE06, relaxed\" is no single point, but has each structure converged again in HSE06. At each charge DFT relaxed starting structures about the site. Where a first round of those gave a form of the wanted sort, with an even number of electrons, a learned potential proposed more. The lowest form of that sort was taken, which needn't be the lowest in the cell. Where hops were searched, it then settled, step by step, into any lower minimum that it reaches with its charge kept, either over less than 0.2 eV or, if that minimum is no hop away, by a way no higher than its lowest hop. The film wasn't annealed about it. No atom comes or goes, and charge 0 is the perfect film. At +2 two O are bonded, as a peroxide. The first starts lay within about 3.5 Å of the chosen O, and were followed wherever they relaxed to. At +1 one hole is trapped, within 4.2 Å of the chosen O, and may lie on other atoms. A single hole counts as trapped if two atoms have at least 0.45 of its spin in r²SCAN, by Hirshfeld's moments. r²SCAN tends to spread a hole, and to distort the film too little about it. It may find none where a hybrid would, and the hybrids' single points may bind one too weakly. That, or a missed form, would make the correlation energy U too low. So a hole was also relaxed in HSE06 directly, with the metals pushed back from one O near the defect, and the spin set there. It began from r²SCAN's lowest minimum, or from the form with no hole, and r²SCAN's starts may include its result. In \"HSE06, relaxed\", levels and comparisons between sites take the lower of the two forms, unless that hole went over 4.2 Å away. Where it's over 0.1 eV the lower, those comparisons leave out the other methods' values that involve this charge, as a film's means always do. They leave out those values in every method where HSE06's hole didn't stay at the defect, and r²SCAN's lies over 0.2 eV above one that spread or went elsewhere. A formation energy has the Fermi level at the same method's conduction edge and has Kumagai and Oba's correction for a charge's images. A level (q/q′) is the Fermi level at which those charges' lowest forms tie. Unless they say otherwise, levels are counted from the same method's conduction edge in the perfect cell, with its atoms at rest, so a positive one is in the band. The valence edge is that cell's highest filled level, and a level under it means that the holes would rather be in the band. Two charges' forms may lie at different places, and what is calculated from both then includes the energy of that move. The edges are from a 2×2×2 mesh through Γ. Electrons that spread over more than a quarter of the atoms are the band's, and give no value. Atoms' charges and spins, lengths and harmonic wavenumbers are r²SCAN's, the last with all but the defect's own atoms held. A free energy adds the ideal gases, those atoms' modes and an O₂'s spin states, less the chosen O's three modes for each O of the film that those atoms include or replace, and no other change in the film's vibrations or edges. To see whether the glass itself had relaxed, each of r²SCAN's forms was undone and relaxed, which can miss a gain. A form one hop away wasn't, and may include one. It's the end of a hop that was recorded, and others may end lower. In, Ga and Zn count as bonded to O, F or N within 2.65, 2.35 and 2.5 Å, and to Cl within 0.35 more. Two anions are bonded within 2.1 Å, or 2.3 with Cl. A metal's count of O leaves out an added O₂. Its bond to O is broken or made if it passes that length by 0.15 Å on both sides. Coordinates are in Å from the middle of the defect's anions, or from the O that has most of a lone hole, as are a form's distances to the chosen site and to other forms. The film's change leaves out any atom that is added or taken out, with its bonds.", "film's_making": "The film is modelled by 7 cubic, periodic and stoichiometric cells of 156 atoms, with no surface and no hydrogen of their own. A learned potential cooled each from a melt, at 30 K/ps from 1,900 to 700 K, at no pressure. Most compositions were cooled more slowly, but those like this one then tend to crystallise. 1 more of this film's cells was dropped for beginning to crystallise. r²SCAN relaxed the cells to zero pressure, though a cube keeps a shear stress of about 1 GPa, and aged them: it put a vacancy (neutral, and +2) or a proton at each O, or a hydride beside each metal atom, relaxed, undid that and relaxed again, and kept any form that was over 0.04 eV lower with no O–O or metal–metal bond. A wider search can still find lower ones. A sputtered or ALD film isn't made so, and its structure may differ.", "known_errors": "At 30 sites of ten such defects in three compositions, r²SCAN's search was repeated with up to twice the starts and other random shakes. Of their 55 forms, 51 kept their energy within 0.05 eV. The other four differed by 0.3 to 0.5 eV (20 to 35% of r²SCAN's mean gap), two each way, so a search can miss a lower form. In cells four times as large, relaxed again in r²SCAN at the lower cutoff and with no new search, 55 formation energies moved by 0.13 eV, and 39 levels by 0.12 (root mean squares; both about 9% of that gap). Those of charged added O, of two holes and of two trapped electrons moved by up to 0.5. One lone hole spread further there. At the same structures, 16 r²SCAN levels differed in VASP by 0.04 eV, and 47 formation energies by 0.08 (root mean squares; 3 and 6% of that gap). From each method's conduction edge, 27 two-electron levels of added O, and of N, F or Cl in an O's place, lay on average 0.60 eV higher in r²SCAN than in the RPA with G₀W₀'s edge, and 0.42 higher in HSE06 (20 and 14% of G₀W₀'s gap). DD-PBE0's and HISS's differed from the RPA's by 2 and 4% of it (root mean squares).", "lab_check": "No energy or level of this defect in an amorphous film was compared with a measurement, so those and their trends with composition are unchecked. We found no sound measured energy of a peroxide of In, Ga or Zn. In crystals, the enthalpies of making Li₂O₂, SrO₂ and BaO₂ from their metals' oxides and O₂ were compared with measured ones, at 298 K and with r²SCAN's harmonic modes. HSE06's were too high by 0.29 eV for each added O (a root mean square; 49% of their size), which misses our bar of 0.2 eV, DD-PBE0's by 49%, HISS's by 41% and r²SCAN's by 27%. HSE06's changes between metals were off by 17% of the measured changes, within our bar of 50%. In crystalline β-Ga₂O₃ a spin resonance is put down to a hole that traps itself on one O, though that is disputed. r²SCAN's search found none there, which is a miss. HSE06's direct relaxation was added after that, and so doesn't count, but traps one, with its level 0.14 eV (3% of the gap) over the valence edge. HSE06's gap of amorphous InGaZnO₄ is 21% under measured ones, and DD-PBE0's and HISS's are 8 to 9% over.", "cell": {"atoms": "Ga24 Zn48 O84", "side_Å": 12.56, "film's_density_g/cm³": 5.14}, "site": "cell 1, site 110, an O that was chosen for having the largest share of its cell's highest filled level in r²SCAN", "that_O_in_the_perfect_film": {"its_metals_(and_how_many_O_each_has)": "Zn at 1.81 Å (3 O), Zn at 1.89 Å (4 O), Zn at 1.89 Å (4 O)", "Bader_charge_e": -1.25, "electron's_potential_energy_over_the_mean_at_O_eV": 0.91, "atoms_within_3.5_Å_of_it_xyz": "O 0.00 0.00 0.00; Zn 1.59 -0.85 0.18; Zn -0.66 0.02 1.77; Zn 0.13 1.72 -0.76; O -0.10 -1.74 2.41; O -1.63 2.18 -1.35; O 1.94 1.98 -1.43; O -2.38 0.88 1.85; O -0.12 3.13 0.70; Zn -2.81 1.64 0.10; O 1.83 -2.76 0.16; O 0.03 1.29 3.21; O 3.43 -0.45 0.51"}, "cell's_gap_eV": {"r²SCAN": 1.54, "HSE06": 2.8, "DD-PBE0": 4.03, "HISS": 3.71, "HSE06, relaxed": 2.83}, "calculated_static_permittivity_in_the_correction": 10.6, "charges": [{"charge": "+2", "starting_structures": "46, of which 1 shared their charge with a band, or had no bond to hold it", "it_is": "a peroxide ion", "bonds": ["O–O at 1.500 Å"], "its_anions": [{"atom": "O", "its_metals_(and_how_many_O_each_has)": "Zn at 1.98 Å (4 O), Zn at 2.10 Å (5 O)", "Bader_charge_e": -0.66}, {"atom": "O", "its_metals_(and_how_many_O_each_has)": "Ga at 1.95 Å (4 O), Zn at 2.14 Å (4 O), Zn at 2.26 Å (4 O)", "Bader_charge_e": -0.74}], "from_the_chosen_site_Å": 4.68, "film's_change": {"furthest_move": "Ga by 1.31 Å", "move_over_0.5_Å": "1 Ga, 2 O and 1 Zn", "bonds_broken": "2 Ga–O and 2 Zn–O", "bonds_made": "1 Ga–O and 1 Zn–O"}, "atoms_within_3.5_Å_xyz": "O -0.33 -0.40 -0.54; O 0.33 0.40 0.54; Ga 2.24 0.28 0.22; Zn -2.01 -1.22 0.11; Zn 0.62 2.38 -0.52; Zn -0.63 0.44 -2.44; Zn -0.35 0.26 2.57; O 2.24 1.44 -1.16; O -1.73 -1.12 2.10; O -0.88 2.28 -1.65; O 2.56 -1.52 -0.10; O 0.14 -2.90 1.02; O 1.56 2.87 1.04", "its_own_atoms'_wavenumbers_cm⁻¹": [812, 529, 438, 316, 266, 220], "formation_energy_eV": {"r²SCAN": 3.55, "HSE06": 4.03, "DD-PBE0": 5.08, "HISS": 4.91, "HSE06, relaxed": 4.04}, "of_which_the_images'_correction_in_r²SCAN_eV": 0.54}, {"charge": "+1", "starting_structures": "11, of which 10 spread the hole over many atoms", "atoms_with_at_least_0.1_of_the_hole's_spin": [{"atom": "O", "its_metals_(and_how_many_O_each_has)": "Zn at 1.95 Å (4 O), Zn at 1.97 Å (4 O), Zn at 2.07 Å (4 O)", "Bader_charge_e": -0.89, "spin": 0.62}, {"atom": "O", "its_metals_(and_how_many_O_each_has)": "Ga at 1.85 Å (4 O), Zn at 1.93 Å (4 O), Zn at 1.97 Å (4 O)", "Bader_charge_e": -1.2, "spin": 0.2, "from_the_first_Å": 2.48}, {"atom": "O", "its_metals_(and_how_many_O_each_has)": "Ga at 1.83 Å (4 O), Zn at 1.93 Å (4 O), Zn at 2.07 Å (4 O)", "Bader_charge_e": -1.24, "spin": 0.1, "from_the_first_Å": 2.64}], "from_the_chosen_site_Å": 3.31, "film's_change": {"furthest_move": "Ga by 1.24 Å", "move_over_0.5_Å": "1 Ga", "bonds_broken": "1 Ga–O and 1 Zn–O", "bonds_made": "1 Ga–O"}, "atoms_within_3.5_Å_xyz": "O 0.00 0.00 0.00; Zn -0.21 1.51 -1.21; Zn -1.34 -0.33 1.41; Zn 0.64 -1.35 -1.43; O -1.13 -0.88 -2.02; O 0.81 1.25 2.17; Zn -2.47 -1.56 -0.75; O -3.00 0.16 0.28; O 0.44 -1.93 2.39; O 1.27 1.58 -2.43; O -0.54 3.14 -0.16; O -1.98 -2.31 1.01; Ga 2.56 1.09 1.66; O 0.44 -3.10 -0.81; O 2.97 -0.68 1.30; Zn -0.25 -3.18 0.94; Zn 0.87 3.04 1.13; O 2.38 -1.15 -2.24; O 2.58 2.32 0.33; O -1.87 1.74 -2.39", "formation_energy_eV": {"r²SCAN": 2.06, "HSE06": 2.51, "DD-PBE0": 3.03, "HISS": 2.97, "HSE06, relaxed": 2.5}, "of_which_the_images'_correction_in_r²SCAN_eV": 0.13, "the_hole_as_it_relaxed_in_HSE06_directly,_with_that_method's_lengths_and_spins": {"atoms_with_at_least_0.1_of_the_hole's_spin": [{"atom": "O", "its_metals_(and_how_many_O_each_has)": "Zn at 1.87 Å (4 O), Zn at 1.97 Å (4 O), Zn at 1.99 Å (4 O)", "spin": 0.76}], "from_the_chosen_site_Å": 0.44, "from_the_other_charges'_forms_Å": {"+2": 4.4}, "film's_change": {"furthest_move": "Zn by 0.50 Å", "bonds_made": "1 Zn–O"}, "formation_energy_eV": {"HSE06, relaxed": 2.57}}}], "between_the_charges'_forms_in_r²SCAN_Å": {"+2 and +1": 1.7}, "levels_from_the_conduction_edge_eV": {"(+2/0)": {"r²SCAN": -1.77, "HSE06": -2.02, "DD-PBE0": -2.54, "HISS": -2.46, "HSE06, relaxed": -2.02}, "(+2/+1)": {"r²SCAN": -1.49, "HSE06": -1.52, "DD-PBE0": -2.05, "HISS": -1.94, "HSE06, relaxed": -1.54}, "(+1/0)": {"r²SCAN": -2.06, "HSE06": -2.51, "DD-PBE0": -3.03, "HISS": -2.97, "HSE06, relaxed": -2.5}}, "those_levels_over_the_valence_edge_eV": {"(+2/0)": {"r²SCAN": -0.23, "HSE06": 0.78, "DD-PBE0": 1.49, "HISS": 1.25, "HSE06, relaxed": 0.81}, "(+2/+1)": {"r²SCAN": 0.05, "HSE06": 1.28, "DD-PBE0": 1.98, "HISS": 1.77, "HSE06, relaxed": 1.29}, "(+1/0)": {"r²SCAN": -0.51, "HSE06": 0.29, "DD-PBE0": 0.99, "HISS": 0.74, "HSE06, relaxed": 0.33}}, "correlation_energy_U,_the_second_electron's_level_less_the_first's_eV": {"r²SCAN": -0.56, "HSE06": -0.99, "DD-PBE0": -0.99, "HISS": -1.03, "HSE06, relaxed": -0.95}, "notes": ["At charge +1, the film doesn't go back once the defect is undone, but in r²SCAN stays 0.85 eV over where it began.", "At charge +1, r²SCAN's search also reached a form that is 0.35 eV lower, but isn't counted, as it spreads its hole over many atoms.", "In r²SCAN the level (+2/0) is under the valence edge, so that charge's holes would rather be in the band.", "In r²SCAN the level (+1/0) is under the valence edge, so that charge's holes would rather be in the band."], "note_on_the_runs": "A run of rough relaxations has up to four, with the time of all and the steps of the longest.", "run_times": ["rough r²SCAN relaxations of a search, in our DFT code, 31 runs (156 atoms): 89 to 2,428 s each on 4 vCPUs (AMD EPYC, Intel Xeon).", "relaxations with a learned potential, and not DFT (156 atoms): 7 s on one shared H100.", "r²SCAN relaxation and single point, in our DFT code, 3 runs (156 atoms): 244 to 349 s each on 8 vCPUs (AMD EPYC, Intel Xeon).", "single points in HSE06, DD-PBE0, HISS, with the search for lower states, in our DFT code, 2 runs (156 atoms): 51 to 87 s each on one H100.", "HSE06 relaxation and single point, in our DFT code, 3 runs (156 atoms): 36 to 57 s each on one H100.", "r²SCAN force constants by finite differences, in our DFT code, 2 runs (156 atoms): 201 to 359 s each on 8 vCPUs (AMD EPYC).", "r²SCAN relaxation and single point, in our DFT code (156 atoms): 11 s on one H200.", "rough r²SCAN relaxations of a search, in our DFT code (156 atoms): 7 s on one H200.", "single points in HSE06, DD-PBE0, HISS, with the search for lower states, in our DFT code (156 atoms): 33 s on one H200.", "HSE06 relaxation and single point, in our DFT code (156 atoms): 18 s on one H200.", "single points in r²SCAN, HSE06, DD-PBE0, HISS, with the search for lower states, in our DFT code (156 atoms): 92 s on one H200.", "single points in HSE06, with the search for lower states, in our DFT code (156 atoms): 30 s on one H200."]}